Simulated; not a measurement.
{"formula": "La2NiO4", "space_group": "Cmce", "property": "Bader charges", "method": {"name": "r²SCAN+U (U = 2.4 eV on Ni), with Bader's analysis of the density", "program": "our DFT code", "known_error": "In our tests on over 100 crystals, our DFT code's and VASP's mean charges of an element differed by 0.01 e in the median, and by about 0.3 e at most, in perchlorates, where our DFT code's match a calculation with all the electrons."}, "notes": ["A Bader charge is not an oxidation state: in a salt it's usually smaller, and in an alloy it also counts how the atoms share the space.", "Our own script averages the atoms' charges, and gives any maximum of the density on a bond between two like atoms of a non-metal or metalloid to those atoms.", "The remaining notes are on the crystal's structure and ground state.", "In our tests on oxides of divalent Mn or Ni, the gap in r²SCAN with a U was mostly too narrow, by up to 1.8 eV.", "r²SCAN+U can choose the wrong magnetic order, or give one to a crystal that really has none."], "structure": {"cell": {"a": 5.475, "b": 12.445, "c": 5.609}, "sites": [["La", "8f", 0, 0.1366, 0.4873], ["Ni", "4a", 0, 0, 0], ["O", "8e", 0.25, 0.4866, 0.25], ["O", "8f", 0, 0.1778, 0.0526]], "relaxed_in": "r²SCAN+U (U = 2.4 eV on Ni)", "starting_structure": "a measured one from the Crystallography Open Database"}, "values": {"mean_charges_e": {"La": 2.1, "Ni": 1.26, "O": -1.36}, "mean_basin_volumes_Å3": {"La": 18.2, "Ni": 8.1, "O": 12.8}}, "ground_state": {"method": "r²SCAN+U", "program": "our DFT code", "energy_above_hull_meV_per_atom": 10, "magnetic_order": "antiferromagnetic"}, "run_times": {"this_property": ["Our DFT code, r²SCAN+U single point with Bader charges (14 atoms, 200 k-points, spin-polarised): 36 s on 16 vCPUs (AMD EPYC)."]}}